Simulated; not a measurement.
{"formula": "Sr3PbH2", "space_group": "Cmcm", "property": "refractive index and optical absorption", "method": {"name": "r²SCAN with spin–orbit coupling, by independent particles, with the shift that would give HSE06's gap without the coupling, and without excitons, local fields or phonons", "program": "dft", "known_error": "In our tests it missed 15 measured gaps of compounds of Tl, Pb or Bi by 0.4 eV on average, mostly too low, and eight refractive indices were 4% too high."}, "notes": ["Each transition is smeared by 0.1 eV, which limits how well an onset is placed.", "The remaining notes are on the crystal's structure and ground state.", "The ground state's two gaps alone don't show whether spin–orbit coupling has inverted the bands.", "Without spin–orbit coupling, the gap in r²SCAN+rVV10 of a compound of Pb, Bi or Po can be far wider than the real one, as it is in PbTe and Bi₂Te₃.", "With spin–orbit coupling a gap in r²SCAN+rVV10 is usually too narrow, unless the bands are inverted, so it needn't be nearer the real one than the gap without."], "structure": {"cell": {"a": 9.504, "b": 12.29, "c": 5.551}, "sites": [["Sr", "4c", 0, 0.1097, 0.25], ["Sr", "8g", 0.2018, 0.3866, 0.25], ["Pb", "4c", 0, 0.6961, 0.25], ["H", "8e", 0.1524, 0, 0]], "relaxed_in": "r²SCAN+rVV10", "starting_structure": "a calculated one, made by putting other elements into a structure from the Materials Project or the Crystallography Open Database and relaxing it with the learned potential PET-OMat"}, "values": {"refractive_index_at_long_wavelengths": 3.56, "electronic_permittivity": 12.7, "refractive_index_at_589_nm": 3.08, "refractive_index_at_589_nm_by_polarisation": {"along a": 2.73, "along b": 3.21, "along c": 3.35}, "birefringence_at_long_wavelengths": 0.346, "birefringence_at_589_nm": 0.625, "abbe_number": null, "onset_of_direct_absorption_at_1_per_μm_eV": 0.8, "onset_above_band_gap_eV": 0.51, "onset_of_direct_absorption_at_10_per_μm_eV": 1.2, "direct_absorption_at_589_nm_per_μm": 41, "efficiency_of_an_ideal_solar_cell_0.5_μm_thick_by_direct_absorption_percent": 3.6}, "ground_state": {"method": "r²SCAN+rVV10", "program": "dft", "energy_above_hull_meV_per_atom": 0, "magnetic_order": "none"}, "notes_on_the_results": {"notes": ["Every transition is moved up by 0.10 eV, which without the coupling would make the least direct gap 0.50 eV, as in HSE06. The coupling narrows r²SCAN's least direct gap by 0.21 eV, to 0.19 eV, which the shift makes 0.29 eV. It narrows r²SCAN's band gap by 0.21 eV, and the same change turns the 0.50 eV in HSE06 into 0.29 eV.", "Direct absorption that is under 1 per μm, but can still matter in a thick piece, begins at the least direct gap of 0.29 eV.", "Some polarisation reaches 1 per μm at 0.72 eV, and at 0.98 eV all of them do, a spread of 0.26 eV. By axis, it is first reached at 0.96 eV along a, 0.98 eV along b and 0.72 eV along c.", "Up to 7 eV, the mean ε₂, smoothed by 0.1 eV, has a peak of 17 at 1.6 eV.", "Light of 589 nm lies above the direct gap, so the index there is the real part of a complex one, which we haven't tested and which can change fast with the wavelength. The mean index doesn't rise from 656 nm to 486, where it is 3.08 and 2.70, so it has no Abbe number.", "Sunlight (AM1.5G) offers 69.0 mA/cm² above the band gap of 0.29 eV, of which a film 500 nm thick on a mirror, with no reflection at its front, absorbs 56.4. With only the radiative loss of a perfect absorber with that gap, a film's efficiency would be 3.6%.", "Without the coupling, by the same functional and shift, absorption would reach 1 per μm at 0.88 eV, which is 0.38 eV above its band gap of 0.50 eV; the spread between polarisations would be 0.40 eV; at 589 nm the absorption would be 49 per μm and the index 2.65; a film's efficiency would be 11.3%."]}, "run_times": {"this_property": ["r²SCAN single point, 2 runs (12 atoms): 5 s (32 k-points) and 10 s (120 k-points) on 4 vCPUs.", "r²SCAN single point with band energies (12 atoms, 80 k-points, bands at 86 k-points): 5 s on 16 vCPUs (AMD EPYC).", "r²SCAN single point with band energies (12 atoms, 80 k-points, bands at 4 k-points): 11 s on 4 vCPUs (Intel Xeon).", "HSE06 single point with band energies (12 atoms, 54 k-points, bands at 4 k-points): 16 s on 16 vCPUs (AMD EPYC).", "r²SCAN+SOC single point with band energies (12 atoms, 54 k-points, with a search for the band edges over many further k-points): 8 s on 16 vCPUs (AMD EPYC).", "r²SCAN+SOC ground state and band symmetries (12 atoms, 96 k-points): 37 s on 16 vCPUs (AMD EPYC).", "r²SCAN+SOC single point with independent-particle optics (12 atoms, 90 k-points, 2,430-point k-mesh for the optics, 270 bands): 6.9 min on 16 vCPUs (AMD EPYC).", "r²SCAN single point with independent-particle optics (12 atoms, 90 k-points, 2,430-point k-mesh for the optics, 135 bands): 34 s on 16 vCPUs (AMD EPYC).", "r²SCAN single point with independent-particle optics (12 atoms, 120 k-points, 60-point k-mesh for the optics, 135 bands, k·p interpolation between the k-points): 80 s on 4 vCPUs (Intel Xeon).", "Together these used 2.4 vCPU-hours."]}}